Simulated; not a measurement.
{"formula": "CaLaMgTaO6", "space_group": "Pc", "property": "electric field gradients and quadrupole couplings", "method": {"name": "r²SCAN", "program": "dft", "known_error": "In our tests on 74 crystals, 83 quadrupole couplings of various elements lay typically 10% from the measured ones, and within 25% four times in five, though small ones can be far off."}, "notes": ["The gradients are for atoms at rest. Vzz is the tensor's principal value of largest size. A coupling is the size of eQVzz/h, for the isotope's tabulated quadrupole moment Q (Stone, IAEA, INDC(NDS)-0833, 2021). A site's number counts its element's sites in the structure's order.", "Spin–orbit coupling is left out, which can move the gradients at and beside Ta. In our tests it moved some heavy elements' by next to nothing, and Bi's in Bi₂Se₃ by over half.", "The remaining notes are on the crystal's structure and ground state.", "In a wide-gap oxide of Ti, V, Nb, Ta, Mo or W, the gap in r²SCAN is typically 0 to 15% below the measured edge of absorption, by our tests."], "caution": "Some of these results are doubtful; see the notes after them.", "values": {"sites": {"Ca": {"Vzz_1e21_V_per_m2": -2.18, "asymmetry": 0.09, "isotope": "43Ca", "quadrupole_coupling_size_MHz": 2.15, "highest_NQR_line_MHz": 0.461}, "La": {"Vzz_1e21_V_per_m2": -11.5, "asymmetry": 0.34, "Vzz_axis": "at 47° to its shortest bond (to O)", "isotope": "139La", "quadrupole_coupling_size_MHz": 57.2, "highest_NQR_line_MHz": 12.1}, "Mg": {"Vzz_1e21_V_per_m2": 0.123, "asymmetry": 0.53, "isotope": "25Mg", "quadrupole_coupling_size_MHz": 0.592, "highest_NQR_line_MHz": 0.169}, "Ta": {"Vzz_1e21_V_per_m2": 3.64, "asymmetry": 0.96, "isotope": "181Ta", "quadrupole_coupling_size_MHz": 279, "highest_NQR_line_MHz": 53.9}, "O1": {"Vzz_1e21_V_per_m2": 0.64, "asymmetry": 0.98, "isotope": "17O", "quadrupole_coupling_size_MHz": 0.394, "highest_NQR_line_MHz": 0.105}, "O2": {"Vzz_1e21_V_per_m2": 1.83, "asymmetry": 0.6, "isotope": "17O", "quadrupole_coupling_size_MHz": 1.13, "highest_NQR_line_MHz": 0.321}, "O3": {"Vzz_1e21_V_per_m2": -0.7, "asymmetry": 0.59, "isotope": "17O", "quadrupole_coupling_size_MHz": 0.435, "highest_NQR_line_MHz": 0.123}, "O4": {"Vzz_1e21_V_per_m2": 1.03, "asymmetry": 0.81, "isotope": "17O", "quadrupole_coupling_size_MHz": 0.64, "highest_NQR_line_MHz": 0.174}, "O5": {"Vzz_1e21_V_per_m2": -0.7, "asymmetry": 0.19, "isotope": "17O", "quadrupole_coupling_size_MHz": 0.434, "highest_NQR_line_MHz": 0.129}, "O6": {"Vzz_1e21_V_per_m2": 1.68, "asymmetry": 0.87, "isotope": "17O", "quadrupole_coupling_size_MHz": 1.04, "highest_NQR_line_MHz": 0.282}}}, "structure": {"cell": {"a": 5.54, "b": 5.644, "c": 9.63, "beta": 125.04}, "sites": [["Ca", "2a", 0, 0.2026, 0], ["La", "2a", 0.4777, 0.2885, 0.4974], ["Mg", "2a", 0.2373, 0.2501, 0.7493], ["Ta", "2a", 0.7358, 0.2481, 0.2473], ["O", "2a", 0.0648, 0.0441, 0.2923], ["O", "2a", 0.4036, 0.4478, 0.2035], ["O", "2a", 0.4879, 0.0357, 0.7024], ["O", "2a", 0.5854, 0.2736, 0.0053], ["O", "2a", 0.8976, 0.2211, 0.4927], ["O", "2a", 0.9841, 0.465, 0.7983]], "relaxed_in": "r²SCAN", "starting_structure": "a calculated one from the Materials Project"}, "ground_state": {"method": "r²SCAN", "program": "dft", "energy_above_hull_meV_per_atom": 0, "magnetic_order": "none"}, "notes_on_the_results": {"notes": ["Where the asymmetry is near 1, Vzz's sign and axis say little."]}, "run_times": {"this_property": ["r²SCAN single point with electric field gradients (20 atoms, 150 k-points): 12 s on 16 vCPUs (AMD EPYC)."]}}